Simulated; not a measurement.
{"formula": "CaNi2Si2", "space_group": "P4/nmm", "property": "plasma frequency and Fermi velocity", "method": {"name": "r²SCAN", "program": "The DFT code and BoltzTraP2 26.3.1", "known_error": "In our tests on 28 metals, its plasma frequencies missed the measured ones by 13% in the median and were mostly too high, most of all in the magnets Fe and FeSn, at 1.7 and 2.6 times the measured."}, "notes": ["BoltzTraP2 interpolated the bands from 355 irreducible k-points. The sums over the Fermi surface are at 300 K, without spin–orbit coupling. The plasma frequency is Drude's, unscreened. All electrons are taken to have one mean free path λ, which isn't calculated. Correlations that make electrons heavier are left out."], "caution": "The crystal's structure or ground state is in some doubt; see the notes after the results.", "values": {"plasma_frequency_eV": 5.11, "rms_fermi_velocity_1e5_m_per_s": 5.56, "resistivity_times_mean_free_path_1e-16_ohm_m2": 10.8, "lowest_plasma_frequency_eV": 3.71, "highest_plasma_frequency_eV": 5.68, "resistivity_times_mean_free_path_along_best_axis_1e-16_ohm_m2": 8.35, "resistivity_times_mean_free_path_along_worst_axis_1e-16_ohm_m2": 25.8}, "structure": {"origin_choice": 2, "cell": {"a": 3.944, "c": 9.596}, "sites": [["Ca", "2c", 0.25, 0.25, 0.2507], ["Ni", "2a", 0.75, 0.25, 0], ["Ni", "2c", 0.25, 0.25, 0.6279], ["Si", "2b", 0.75, 0.25, 0.5], ["Si", "2c", 0.25, 0.25, 0.8754]], "relaxed_in": "r²SCAN", "starting_structure": "a calculated one from the Alexandria database"}, "ground_state": {"method": "r²SCAN", "program": "dft", "energy_above_hull_meV_per_atom": 20, "magnetic_order": "none"}, "notes_on_the_results": {"notes": ["The plasma frequency is 5.68 eV in the ab plane and 3.71 along c, with a root mean square of 5.11. On their own k-mesh, these sums have 0.48 states per eV and atom at the Fermi level.", "The resistivity times λ is 8.35 × 10⁻¹⁶ Ω m² in the ab plane and 25.8 along c, with a harmonic mean of 10.8.", "The remaining notes are on the crystal's structure and ground state.", "The crystal lies 20 meV per atom above another structure of this formula, one from the Materials Project in space group I4/mmm."]}, "run_times": {"this_property": ["r²SCAN single point with band energies (10 atoms, 294 k-points, bands at 60 k-points): 25 s on 4 vCPUs (Intel Xeon).", "r²SCAN single point with band energies, 4 runs (10 atoms, 294 k-points): from 4 s (bands at 140 k-points) to 29 s (bands at 320 k-points) on 16 vCPUs, summing to 51 s.", "BoltzTraP2, band interpolation and Boltzmann transport, 3 runs (10 atoms, 8 bands): from 5 s (60 irreducible k-points) to 8 s (355 irreducible k-points) on 4 vCPUs (AMD EPYC), summing to 20 s.", "Together these used 17 vCPU-minutes."]}}